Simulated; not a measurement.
{"formula": "GaAsO4", "space_group": "C222_1", "property": "Seebeck coefficient against doping and temperature", "of": {"carriers": "electrons"}, "method": {"name": "Boltzmann equation at a constant relaxation time, on HSE06's bands with spin–orbit coupling, as our own script fitted them to its levels and r²SCAN's", "program": "The DFT code and BoltzTraP2 26.3.1", "known_error": "In our only tests with gaps over 1 eV in r²SCAN, on three oxides and TiCoSb, whose gaps reach 2.2 eV, it fell short of all 14 measured coefficients, typically by a third."}, "notes": ["BoltzTraP2 interpolated the bands from 104 k-points that symmetry leaves distinct, and misses further points near the edges by about 2 meV.", "Each mass is that of one parabolic band with as many electrons and the same conductivity or Seebeck coefficient.", "The values without an axis are for grains of all orientations side by side.", "While one sign of carrier conducts, the coefficient depends on how the relaxation time changes with energy, and not on its length. The second set of values has scattering in proportion to the density of states, which in doped crystals missed measurements by more, nearly always falling short, and sometimes had the wrong sign.", "The highest power factor is sought among the dopings of 10¹⁷ to 10²¹ per cm³ that give the coefficient the carriers' own sign, and leave the Fermi level within 0.5 eV of the gap.", "Doping only moves the Fermi level in the static crystal's bands, which is crude at 10²¹ per cm³. Phonon drag and polarons are left out, and whether the crystal can be so doped or so heated isn't calculated.", "The remaining notes are on the crystal's structure and ground state.", "A real form can lie above another if it is made at high pressure or temperature. DFT can also misrank two forms, as r²SCAN puts rutile above anatase, and hcp Co above bcc.", "The gap in r²SCAN is typically 20 to 30% too narrow, by our tests."], "caution": "Some of these results are doubtful; see the notes after them.", "values": {"net_doping_per_cm3": [1e+18, 1e+19, 1e+20, 1e+21], "seebeck_coefficient_microvolt_per_K": {"300 K": [-393, -203, -64, null], "600 K": [-483, -288, -117, null], "900 K": [-537, -340, -158, null]}, "seebeck_coefficient_with_scattering_by_density_of_states_microvolt_per_K": {"300 K": [-344, -161, -41, null], "600 K": [-435, -242, -81, null], "900 K": [-487, -291, -115, null]}, "seebeck_coefficient_by_axis_microvolt_per_K": {"a": {"300 K": [-393, -203, -63, null], "600 K": [-483, -288, -116, null], "900 K": [-537, -340, -158, null]}, "b": {"300 K": [-393, -203, -63, null], "600 K": [-483, -288, -116, null], "900 K": [-536, -340, -157, null]}, "c": {"300 K": [-393, -203, -64, null], "600 K": [-484, -288, -117, null], "900 K": [-537, -340, -158, null]}}, "conductivity_over_relaxation_time_1e18_per_ohm_m_s": {"300 K": [0.06, 0.6, 5.8, null], "600 K": [0.059, 0.59, 5.7, null], "900 K": [0.057, 0.57, 5.6, null]}, "conductivity_over_relaxation_time_by_axis_1e18_per_ohm_m_s": {"a": {"300 K": [0.061, 0.61, 5.8, null], "600 K": [0.06, 0.59, 5.7, null], "900 K": [0.058, 0.58, 5.6, null]}, "b": {"300 K": [0.061, 0.61, 5.8, null], "600 K": [0.059, 0.59, 5.7, null], "900 K": [0.058, 0.58, 5.6, null]}, "c": {"300 K": [0.059, 0.59, 5.7, null], "600 K": [0.058, 0.58, 5.6, null], "900 K": [0.056, 0.56, 5.5, null]}}, "fermi_level_above_the_conduction_band_bottom_eV": {"300 K": [-0.05, 0.02, 0.16, null], "600 K": [-0.16, -0.03, 0.15, null], "900 K": [-0.29, -0.11, 0.13, null]}, "conductivity_mass_in_electron_masses": {"300 K": [0.47, 0.47, 0.49, null], "600 K": [0.48, 0.48, 0.5, null], "900 K": [0.49, 0.49, 0.51, null]}, "seebeck_mass_in_electron_masses": {"300 K": [0.46, 0.46, 0.47, null], "600 K": [0.46, 0.46, 0.47, null], "900 K": [0.47, 0.47, 0.47, null]}, "highest_power_factor_over_relaxation_time_1e10_W_per_m_K2_s": {"300 K": 2.8, "600 K": 7.8, "900 K": 14}, "doping_at_that_power_factor_per_cm3": {"300 K": 3e+19, "600 K": 7e+19, "900 K": 1e+20}, "seebeck_coefficient_at_that_power_factor_microvolt_per_K": {"300 K": -129, "600 K": -136, "900 K": -134}, "gap_of_these_bands_eV": 5.44}, "structure": {"cell": {"a": 7.045, "b": 7.067, "c": 7.144}, "sites": [["Ga", "4a", 0.1755, 0, 0], ["As", "4b", 0, 0.3291, 0.25], ["O", "8c", 0.0215, 0.2025, 0.0515], ["O", "8c", 0.1922, 0.4671, 0.282]], "relaxed_in": "r²SCAN", "starting_structure": "a calculated one from the Materials Project"}, "ground_state": {"method": "r²SCAN", "program": "dft", "energy_above_hull_meV_per_atom": 13, "magnetic_order": "none"}, "notes_on_the_results": {"notes": ["The bands are r²SCAN's, corrected by a fit to HSE06's own levels at 42 k-points. Near the edges the fit misses a point that is left out of it by about 4 meV, on average.", "The bands have a gap of 5.44 eV, against a gap of 4.16 eV in r²SCAN with spin–orbit coupling.", "Within 0.3 eV of their bottom, the conduction bands have minima at Γ (one valley).", "A null Seebeck coefficient at one doping is where the Fermi level would lie over 0.5 eV beyond the gap, which wasn't calculated.", "The remaining notes are on the crystal's structure and ground state.", "The crystal lies 13 meV per atom above another structure of this formula, a measured one (COD 1518033) in space group P3_121."]}, "run_times": {"this_property": ["r²SCAN+SOC single point with band energies, 4 runs (12 atoms, 72 k-points): from 15 s (bands at 27 k-points) to 20 s (bands at 51 k-points) on 16 vCPUs (AMD EPYC), summing to 69 s.", "Gaussian-process model of a hybrid's correction to the bands, 3 runs: 1 to 2 s each on 4 vCPUs (AMD EPYC), summing to 5 s.", "HSE06+SOC single point with band energies, 2 runs (12 atoms, 32 k-points, light settings): 1.9 min (bands at 12 k-points) and 2.4 min (bands at 18 k-points) on 16 vCPUs (AMD EPYC).", "BoltzTraP2, band interpolation and Boltzmann transport (12 atoms, 26 bands, 104 irreducible k-points): 7 s on 4 vCPUs (AMD EPYC).", "BoltzTraP2, band interpolation and search for valleys (12 atoms, 26 bands, 104 irreducible k-points): 3 s on 4 vCPUs (AMD EPYC).", "Together these used 88 vCPU-minutes."]}}